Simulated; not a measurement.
{"property": "capture of carriers at a defect's level", "host": "Hf₀.₅Zr₀.₅O₂ in hafnia's polar orthorhombic form, with Hf and Zr in alternate (001) planes", "formula": "HfZrO4", "space_group": "Pc", "defect": "Si on a site of Hf next to Si on a site of Hf", "symbol": "Si_Hf–Si_Hf", "level": "(0/-1)", "series": ["Capture at the levels of Si_Hf–Si_Hf in Hf₀.₅Zr₀.₅O₂ in hafnia's polar orthorhombic form, with Hf and Zr in alternate (001) planes", "Capture at the (0/-1) level of Si_Hf in Hf₀.₅Zr₀.₅O₂ in hafnia's polar orthorhombic form, with Hf and Zr in alternate (001) planes, alone and with a neighbouring defect"], "method": "Every value is calculated by DFT, and not measured, in our plane-wave PAW DFT code. Each is under its method's name: the screened hybrid HSE06; DD-r²SCAN, which is r²SCAN with a share of 1/ε∞ = 0.205 of unscreened exact exchange; the middle-range hybrid HISS; or plain r²SCAN, whose gap is too narrow. The cell has 144 sites, on r²SCAN's lattice, with one mean-value k-point and smooth cutoffs centred on 510 eV (HSE06 and HISS) and 540 eV (DD-r²SCAN and r²SCAN). Each charge's start came from a search of many sites, shapes and spins in r²SCAN and HSE06, on an earlier build. HSE06 relaxed those starts. To find two states that a downhill path joins, one charge's structure is then given the other charge and relaxed. Each method relaxed both states at those spins, and followed each along the line through the minima, with closed shells kept unpolarised. Lower electronic states were searched for at both minima's structures, and not at the other points. The points take a looser SCF tolerance than the default, which moved a test's energy by under 0.2 meV. Where the carrier leaves its orbital on the defect, the difference of the two curves is extended as a straight line. Levels have Kumagai and Oba's correction (Phys. Rev. B 89, 195205), and count from that method's own band edges. The ions beyond the cell are added, as a second vibration that a point charge displaces, to the relaxation energies, Huang–Rhys factors, light, barriers and cross-sections. Cross-sections follow Alkauskas, Yan and Van de Walle (Phys. Rev. B 90, 075202), on each method's anharmonic curves. All take HSE06's electron–phonon coupling with the bands within 26 meV of the edge, uncorrected for the cell's charge, and a point charge's Sommerfeld factor at HSE06's harmonic mean mass. That analysis is by our own code. There is no spin–orbit coupling, dispersion term, vibrational entropy or narrowing of the gap by vibrations.", "lab_check": {"result": "This kind missed most of the marks that were set before it was compared with measurements. Only its levels passed. The figures are HSE06's, mostly for Si, Ge and GaN, and no gate oxide or silicon nitride was checked.", "levels": "Passed in HSE06 and DD-r²SCAN, and missed in the other two. 55 of 57 were found, and missed by 0.13 eV on average (10% of the gap), and by up to 0.67. DD-r²SCAN's missed by 0.13, HISS's by 0.18 and r²SCAN's by 0.28. Differences within a host missed by 0.14 eV, which is 90% of their mean size, though those over 0.2 eV had the right sign in 93% of pairs. The only three in oxides (Ga₂O₃ and ZnO) were all about 0.4 eV too shallow (34 to 71% of their depth). HSE06's gaps of GaN and AlN are 8% too narrow, and the other hybrids' 5 to 16% too wide. Oxides' gaps may be further off.", "relaxation_energies": "Missed. 20 were too large by 0.17 eV on average (53% of the measured mean), as an offset and not a factor, and the other hybrids' were larger still. In GaN about 0.07 eV of that comes from how the measured ones are defined. Changes within a host were good to 28%, and those over 0.1 eV had the right sign in 96% of pairs. Ten phonon energies were 37% too low, largely as they leave out the ions beyond the cell.", "light": "Missed. All 16 energies were too low, by 0.45 eV on average (17%; DD-r²SCAN's missed by 12% and HISS's by 11%) and by up to 1.3 in ZnO, though changes over 0.2 eV within a host all had the right sign. Ten widths in GaN were within 11% on average, but their order was unreliable.", "cross_sections": "Missed badly. 30 of 44 got a value. The 16 that release under three times their relaxation energy were off by a median factor of 10, and by up to 10⁵. The other 14 were off by a median factor of about 6,000, and by up to 10¹⁰ or more, nearly all too low, as were all 7 at attractive centres.", "barriers": "Missed. The cross-sections' own had a value for only 11, which missed by 0.02 eV on average, or as much as their size. Of the 16 classical barriers on the curves, 8 were under 0.1 eV, and the rest were 0.12 to 2.3 eV. So a high barrier or a small cross-section here doesn't show that the real capture is slow."}, "known_error": "A random sample, of 69 levels of 25 defects, was repeated in HSE06 in a cell about twice as large, at one k-point. In gaps over 2 eV the levels moved by 0.3% of the gap on average, the relaxation energies by 1.5% of their mean and the barriers by 5% of theirs. In narrower gaps those were 1.3%, 7% and 27%, the last mostly in a few cases. Cross-sections typically moved under twofold, but at worst by over 10⁵ (in Ge). By the later, fuller set of those repeats, about one in nine distances between the minima, and one in seven Huang–Rhys factors, moved by 10% or more. Searching 26 crossings in all coordinates changed their barriers by about 20% of their mean, and lowered 5 by over 0.1 eV. In a small cell, VASP's HSE06 repeated 172 sums of the two relaxation energies to 0.3% of their mean in the wider gaps, and to 0.5% in the narrower. In one more it ended in another electronic state, and was 55% higher. A barrier that rests on an extended curve is rough. Searching 61 defects again, with three times the random moves, found a lower state at 7 of their 183 stable charges (4%).", "definitions": "Q is the mass-weighted distance along the straight line from the higher charge's minimum (x = 0) to the lower's (x = 1). A charge's relaxation energy is its energy at the other's structure above its own minimum. Its phonon energy is from the cell's curvature along Q about that minimum, and its Huang–Rhys factor counts the phonons in its relaxation. A barrier on the curves is the least classical energy at which the two states meet, with the carrier at its band's edge. Tunnelling or a crossing off the line can make a real activation energy far lower, and a repulsive centre's field adds to it. Marcus's is (released − λ)²/4λ, for the mean relaxation energy λ, where the two are within twofold. A capture is inverted if it releases more than the final charge's relaxation energy. Light's energies are vertical ones, between the level and that band's edge. They're given where they lie in the gap and both charges keep the carrier on the defect, and don't show that it glows. A width is at half height, for a Gaussian. It takes one vibration along the line for all those in the cell, and so is narrower than they would give wherever soft and stiff ones both take part. A cross-section is for direct capture by many phonons alone, into one final structure, and is the coefficient over √(3kT/m), with the density-of-states mass. It leaves out capture through excited or hydrogen-like states, other vibrations, Auger capture and light, so a real one can be far larger. The carrier is taken to be in its band, though many oxides trap holes by themselves. A host's atom between the sites, with an empty site beside it, has sometimes just swung aside by about 1 Å, with its bonds whole. A small v is a vacancy.", "notes_with_values_in_HSE06_unless_they_name_another_method": ["In this host HSE06 traps a hole with no defect, about 0.35 eV from its band's edge. So a defect binds one only by as much as its level is deeper than that.", "Some of these results are doubtful; see the notes after them."], "band_gap_eV": {"HSE06": 5.62, "DD-r²SCAN": 6.33, "HISS": 6.49, "r²SCAN": 4.47}, "level_above_valence_band_eV": {"HSE06": 5.18, "DD-r²SCAN": 5.52, "HISS": 5.77, "r²SCAN": 4.36}, "distance_between_the_minima_u½Å": {"HSE06": 2.95, "DD-r²SCAN": 2.84, "HISS": 2.47, "r²SCAN": 3.15}, "longest_move_of_an_atom_Å": {"HSE06": 0.23, "DD-r²SCAN": 0.23, "HISS": 0.2, "r²SCAN": 0.24}, "part_of_each_relaxation_energy_from_ions_beyond_the_cell_eV": 0.29, "states": [{"charge": 0, "net_spin_μB": 0, "structure_in_HSE06": "One Si lies 0.30 Å from a 7-fold site of Hf, with 5 O at 1.72 to 1.85 Å. One Si lies on a 7-fold site of Hf, with 4 O at 1.66 to 1.69 Å. Those two atoms are 4.01 Å apart. Of the host's other atoms, these have drawn together: Zr–O from 3.23 to 2.37 Å. Of the host's other atoms, these have drawn apart: Hf–O from 2.25 to 2.97 Å.", "relaxation_energy_eV": {"HSE06": 1.05, "DD-r²SCAN": 1.09, "HISS": 1.09, "r²SCAN": 1.01}, "phonon_energy_meV": {"HSE06": 29, "DD-r²SCAN": 31, "HISS": 35, "r²SCAN": 27}, "Huang_Rhys_factor": {"HSE06": 30.0, "DD-r²SCAN": 29.0, "HISS": 26.0, "r²SCAN": 30.0}}, {"charge": -1, "net_spin_μB": 1, "structure_in_HSE06": "One Si lies 0.32 Å from a 7-fold site of Hf, with 5 O at 1.71 to 1.83 Å. One Si lies on a 7-fold site of Hf, with 4 O at 1.66 to 1.69 Å. Those two atoms are 4.00 Å apart. Of the host's other atoms, these have drawn together: Zr–O from 3.23 to 2.62 Å and Zr–O from 3.23 to 2.32 Å. Of the host's other atoms, these have drawn apart: Hf–O from 2.25 to 2.99 Å.", "relaxation_is_a_rough_one_from_an_extended_curve_in": "HSE06, DD-r²SCAN, HISS and r²SCAN", "relaxation_energy_eV": {"HSE06": 0.94, "DD-r²SCAN": 0.96, "HISS": 1.04, "r²SCAN": 0.86}, "phonon_energy_meV": {"HSE06": 25, "DD-r²SCAN": 27, "HISS": 32, "r²SCAN": 21}, "Huang_Rhys_factor": {"HSE06": 30.0, "DD-r²SCAN": 28.0, "HISS": 27.0, "r²SCAN": 31.0}}], "electron_capture": {"reaction": "Si_Hf–Si_Hf(0) + e⁻ → Si_Hf–Si_Hf(-1)", "centre": "neutral", "energy_released_eV": {"HSE06": 0.44, "DD-r²SCAN": 0.81, "HISS": 0.72, "r²SCAN": 0.11}, "barrier_rests_on_an_extended_curve_in": "HSE06, DD-r²SCAN, HISS and r²SCAN", "barrier_on_the_curves_eV": {"HSE06": 0.07, "DD-r²SCAN": 0.01, "HISS": 0.03}, "Marcus's_barrier_eV": {"HSE06": 0.08, "DD-r²SCAN": 0.01, "HISS": 0.03, "r²SCAN": 0.18}, "absorbed_light_that_frees_the_carrier_eV": {"HSE06": 1.49, "DD-r²SCAN": 1.9, "HISS": 1.81, "r²SCAN": 1.11}, "direct_multiphonon_cross_section_at_300_K_cm²": {"HSE06": 1.6e-15, "DD-r²SCAN": 1.8e-14, "HISS": 5.9e-15, "r²SCAN": 2.7e-17}, "its_range_among_the_hybrids_in_decades": 1.1, "in_HSE06": {"coupling_eV_per_u½Å": 0.031, "coupling_taken_at": "Si_Hf–Si_Hf(-1)", "Sommerfeld_factor_at_300_K": 1.0, "coefficient_at_300_K_cm³_per_s": 1.4e-08, "cross_section_cm²": {"150 K": 1e-15, "450 K": 2e-15}, "its_activation_energy_near_300_K_eV": 0.02}}, "hole_capture": {"reaction": "Si_Hf–Si_Hf(-1) + h⁺ → Si_Hf–Si_Hf(0)", "centre": "attractive", "energy_released_eV": {"HSE06": 5.18, "DD-r²SCAN": 5.52, "HISS": 5.77, "r²SCAN": 4.36}, "barrier_on_the_curves_eV": {"HSE06": "over 2.5", "DD-r²SCAN": "over 2.5", "HISS": "over 2.5", "r²SCAN": "over 2.5"}, "Marcus's_barrier_eV": {"HSE06": "over 2.5", "DD-r²SCAN": "over 2.5", "HISS": "over 2.5", "r²SCAN": "over 2.5"}, "emitted_light_eV": {"HSE06": 4.12, "DD-r²SCAN": 4.43, "HISS": 4.68, "r²SCAN": 3.35}, "its_width_at_0_K_eV": {"HSE06": 0.49, "DD-r²SCAN": 0.5, "HISS": 0.52, "r²SCAN": 0.48}, "doubts_on_the_cross_section": "In HSE06 the capture releases over three times its relaxation energy, where one vibration gives far too little, and other routes usually take over. The coupling along the line is very weak, as it is where symmetry forbids it, so other vibrations, or a band just past the edge, may carry the capture. An attractive centre often captures much faster through its hydrogen-like states.", "direct_multiphonon_cross_section_at_300_K_cm²": {"HSE06": "under 1e-24", "DD-r²SCAN": "under 1e-24", "HISS": "under 1e-24", "r²SCAN": "under 1e-24"}, "in_HSE06": {"coupling_eV_per_u½Å": 0.002, "coupling_taken_at": "Si_Hf–Si_Hf(-1)", "Sommerfeld_factor_at_300_K": 9.0}}, "agreement_between_methods": {"the_level_lies": {"in the gap's upper half": "HSE06, DD-r²SCAN, HISS and r²SCAN"}, "the_lower_barrier_on_the_curves_is": {"the electron's": "HSE06, DD-r²SCAN, HISS and r²SCAN"}, "the_electron's_capture_is": {"not inverted": "HSE06, DD-r²SCAN, HISS and r²SCAN"}, "the_hole's_capture_is": {"inverted": "HSE06, DD-r²SCAN, HISS and r²SCAN"}, "range_of_λ_among_the_hybrids_as_percent_of_its_mean": 7}, "atoms_in_HSE06": {"orbital_that_takes_the_carrier": "By Löwdin's projections at x = 0.5 and one k-point, which can make like atoms differ, it has 68% on Zr1 (mostly d) and 6% on Hf3 (mostly d), and 8% on the half of the atoms that is furthest from the defect.", "bonds_and_near_distances_that_change_most_Å_from_0_to_-1": ["Zr1–O16 2.911 → 2.623", "Zr1–O15 2.101 → 2.326", "O3–Hf1 3.067 → 2.932", "Zr1–O13 2.314 → 2.438", "Zr1–O14 2.253 → 2.358", "O17–Hf2 2.165 → 2.067"], "columns": "atom | place at x = 0, in Å from the defect's middle | move to x = 1, in Å | moments at x = 0 and 1, in μB | Bader charges likewise", "nearest_atoms": ["Si1 | 1.47 1.36 0.01 | 0.00 0.01 -0.01 | 0.00 0.00 | 3.28 3.28", "Si2 | -1.47 -1.36 -0.01 | 0.02 0.02 -0.04 | 0.00 0.01 | 3.29 3.29", "O1 | -0.79 -0.51 -1.27 | 0.01 0.01 -0.04 | 0.00 0.00 | -1.52 -1.53", "O2 | -2.24 -2.66 -0.73 | 0.00 0.03 -0.03 | 0.00 0.00 | -1.55 -1.55", "O3 | -0.67 -2.10 1.28 | 0.11 0.03 -0.14 | 0.00 0.03 | -1.56 -1.58", "O4 | -2.46 -0.32 0.88 | 0.03 0.01 -0.02 | 0.00 0.00 | -1.55 -1.55", "O5 | 0.50 2.55 -0.75 | 0.01 0.02 0.01 | 0.00 0.00 | -1.54 -1.54", "O6 | 1.92 2.17 1.52 | 0.00 -0.01 0.02 | 0.00 0.00 | -1.50 -1.50", "O7 | 1.83 0.16 -1.25 | -0.01 0.00 -0.01 | 0.00 0.00 | -1.50 -1.50", "O8 | 0.29 0.41 0.98 | 0.01 0.02 -0.02 | 0.00 0.00 | -1.47 -1.48", "O9 | 2.99 2.13 -0.72 | 0.01 -0.02 0.02 | 0.00 0.00 | -1.46 -1.47", "O10 | 2.75 -0.21 1.16 | 0.00 -0.01 0.00 | 0.00 0.00 | -1.37 -1.37", "O11 | 0.33 -2.76 -1.29 | 0.01 -0.03 -0.07 | 0.00 0.00 | -1.33 -1.33", "O12 | -3.23 0.05 -1.56 | 0.00 0.01 -0.01 | 0.00 0.00 | -1.31 -1.32", "Zr1 | -1.56 -3.89 2.45 | 0.08 0.14 0.10 | 0.00 0.64 | 2.75 2.31", "O13 | -2.87 -5.29 3.74 | 0.00 -0.04 0.04 | 0.00 0.01 | -1.38 -1.38", "Hf1 | 1.34 -3.97 -0.10 | -0.02 0.01 0.00 | 0.00 0.00 | 2.77 2.77", "O14 | 0.00 -4.93 1.21 | 0.03 -0.03 0.00 | 0.00 0.01 | -1.39 -1.39", "O15 | -2.61 -5.24 1.24 | -0.06 0.00 -0.01 | 0.00 0.01 | -1.37 -1.40", "O16 | 0.37 -2.33 3.97 | -0.06 -0.07 -0.08 | 0.00 0.01 | -1.40 -1.42", "O17 | -2.20 -2.90 4.20 | -0.01 -0.07 0.22 | 0.00 0.03 | -1.38 -1.39", "Hf2 | -3.91 -3.95 5.00 | -0.01 -0.02 0.02 | 0.00 0.02 | 2.78 2.76", "Hf3 | -1.26 -1.23 4.89 | -0.01 -0.02 -0.03 | 0.00 0.08 | 2.78 2.73"]}, "curves_in_HSE06": {"columns": "x | Q in u½Å | the cell's energy in eV above its own minimum, of Si_Hf–Si_Hf(0) | of Si_Hf–Si_Hf(-1). Brackets mark a point that the curve leaves out, as one charge's electrons are changing their state there or before it, and a dash one that wasn't obtained.", "points": ["-1.50 | -4.43 | 2.634 | (3.025)", "-1.14 | -3.38 | 1.429 | (1.844)", "-0.78 | -2.32 | 0.626 | (1.062)", "-0.41 | -1.21 | 0.159 | (0.611)", "0.00 | 0.00 | 0.000 | (0.440)", "0.25 | 0.74 | 0.053 | (0.331)", "0.50 | 1.48 | 0.205 | 0.159", "0.75 | 2.22 | 0.445 | 0.040", "1.00 | 2.95 | 0.766 | 0.000", "1.46 | 4.32 | 1.559 | 0.145", "1.94 | 5.74 | 2.639 | 0.605", "2.43 | 7.17 | 4.003 | 1.410", "2.92 | 8.63 | 5.711 | 2.619"]}, "host_crystal": {"primitive_cell_Å": ["0.0000 5.0511 0.0000", "-0.0077 0.0000 5.0781", "5.2654 0.0000 -0.0080"], "supercell_matrix": [[-2, 1, -1], [1, -2, -1], [-1, -2, 1]], "nearest_image_Å": 12.5, "means_over_directions_in_r²SCAN": {"optical_permittivity": 4.88, "static_permittivity": 23.6, "mean_longitudinal_optical_phonon_meV": 83}, "masses_of_one_band_and_valley_in_HSE06": {"electron": {"density_of_states": 1.8, "harmonic_mean": 1.8}, "hole": {"density_of_states": 2.5, "harmonic_mean": 1.7}}}, "notes_on_the_results": {"notes_with_values_in_HSE06_unless_they_name_another_method": ["This Si_Hf–Si_Hf(0) lies 0.04 eV above the lowest that was found at that charge. The level between the two charges' lowest states is at 5.21 eV from the valence band's edge.", "Si_Hf–Si_Hf(-1) is never the lowest charge (a negative U), by at least 0.41 eV: 0 and -2 are equal at 4.81 eV from the valence band's edge."]}, "run_times": ["HSE06 relaxation and search for lower electronic states in our DFT code, 3 runs (144 atoms): 27 to 38 s each on one H100.", "HSE06 in our DFT code: both charges' relaxations, the points of both curves, and the searches for lower electronic states (144 atoms): 224 s on one H100.", "HSE06 relaxation of the perfect supercell, and band edges in the primitive cell, in our DFT code (144 atoms): 24 s on one H200.", "HSE06 electron–phonon couplings with the band edges in our DFT code (144 atoms): 112 s on one H100.", "DD-r²SCAN in our DFT code: both charges' relaxations, the points of both curves, and the searches for lower electronic states (144 atoms): 282 s on one H100.", "DD-r²SCAN relaxation of the perfect supercell, and band edges in the primitive cell, in our DFT code (144 atoms): 24 s on one H200.", "HISS in our DFT code: both charges' relaxations, the points of both curves, and the searches for lower electronic states (144 atoms): 277 s on one H100.", "HISS relaxation of the perfect supercell, and band edges in the primitive cell, in our DFT code (144 atoms): 34 s on one H200.", "r²SCAN in our DFT code: both charges' relaxations, the points of both curves, and the searches for lower electronic states (144 atoms): 972 s on 32 vCPUs (AMD EPYC 9755).", "r²SCAN relaxation of the perfect supercell, and band edges in the primitive cell, in our DFT code (144 atoms): 17 s on 32 vCPUs (AMD EPYC)."]}